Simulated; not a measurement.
{"formula": "NiPdP", "space_group": "P4/nmm", "property": "plasma frequency and Fermi velocity", "method": {"name": "r²SCAN", "program": "The DFT code and BoltzTraP2 26.3.1", "known_error": "In our tests on 28 metals, its plasma frequencies missed the measured ones by 13% in the median and were mostly too high, most of all in the magnets Fe and FeSn, at 1.7 and 2.6 times the measured."}, "notes": ["BoltzTraP2 interpolated the bands from 1547 irreducible k-points. The sums over the Fermi surface are at 300 K, without spin–orbit coupling. The plasma frequency is Drude's, unscreened. All electrons are taken to have one mean free path λ, which isn't calculated. Correlations that make electrons heavier are left out."], "caution": "The crystal's structure or ground state is in some doubt; see the notes after the results.", "values": {"plasma_frequency_eV": 4.42, "rms_fermi_velocity_1e5_m_per_s": 4.03, "resistivity_times_mean_free_path_1e-16_ohm_m2": 10.7, "lowest_plasma_frequency_eV": 4.4, "highest_plasma_frequency_eV": 4.43, "resistivity_times_mean_free_path_along_best_axis_1e-16_ohm_m2": 10.7, "resistivity_times_mean_free_path_along_worst_axis_1e-16_ohm_m2": 10.7}, "structure": {"origin_choice": 2, "cell": {"a": 3.633, "c": 5.833}, "sites": [["Ni", "2a", 0.75, 0.25, 0], ["Pd", "2c", 0.25, 0.25, 0.3746], ["P", "2c", 0.25, 0.25, 0.7705]], "relaxed_in": "r²SCAN", "starting_structure": "a calculated one from the Alexandria database"}, "ground_state": {"method": "r²SCAN", "program": "dft", "energy_above_hull_meV_per_atom": 32, "magnetic_order": "none"}, "notes_on_the_results": {"notes": ["The plasma frequency is 4.43 eV in the ab plane and 4.40 along c, with a root mean square of 4.42. On their own k-mesh, these sums have 0.59 states per eV and atom at the Fermi level.", "The remaining notes are on the crystal's structure and ground state.", "Learned potentials relaxed some other structures of this formula and put them higher, and DFT didn't calculate them, so one may still be lower."]}, "run_times": {"this_property": ["r²SCAN single point with band energies, 5 runs (6 atoms, 576 k-points): from 10 s (bands at 105 k-points) to 19 s (bands at 320 k-points) on 4 vCPUs, summing to 69 s.", "r²SCAN single point with band energies, 2 runs (6 atoms, 576 k-points): 10 s (bands at 600 k-points) and 12 s (bands at 1,547 k-points) on 16 vCPUs.", "BoltzTraP2, band interpolation and Boltzmann transport, 4 runs (6 atoms, 5 bands): from 6 s (105 irreducible k-points) to 19 s (1,547 irreducible k-points) on 4 vCPUs (Intel Xeon), summing to 38 s.", "Together these used 13 vCPU-minutes."]}}